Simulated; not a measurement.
{"formula": "LiBiMgF6", "space_group": "P-31c", "property": "relaxed structure and formation energy", "method": {"name": "r²SCAN", "program": "dft", "known_error": "On oxides and halides in our tests, it missed measured formation enthalpies by 0.07 eV per atom and volumes by 1% on average. Its competing phases and elements may have used any of our builds. Put on one zero, their energies agreed within 0.13 meV per atom in nine of ten, but about one magnetic run in fifty ended in another state."}, "notes": ["A learned potential took the relaxation's first steps, and DFT finished it. No distortion of lower symmetry was looked for, except any that an order of spins or orbitals brings, so the crystal may be unstable against one.", "The values with spin–orbit coupling rest on a further run, with no atom moved. All the others leave it out. In our tests on four compounds of Pb, formation energies lay 0.12 eV per atom below measured enthalpies on average without the coupling, and 0.03 below with it.", "The hull is built from a list of measured and predicted phases of these elements, in the same method. Most of those were relaxed by a learned potential and then loosely by DFT, which in a few left the potential's cell as it was.", "Without spin–orbit coupling, which lowers free atoms of Tl, Pb, Bi and Po, the cohesive energy is too high.", "The formation energy is relative to bcc Li, rhombohedral Bi, hcp Mg and F₂ molecules.", "Our list of phases has no other structure of this formula, so none was compared.", "Without spin–orbit coupling, the gap in r²SCAN of a compound of Pb, Bi or Po can be far wider than the real one, as it is in PbTe and Bi₂Te₃.", "With spin–orbit coupling a gap in r²SCAN is usually too narrow, so it needn't be nearer the real one than the gap without."], "structure": {"cell": {"a": 5.147, "c": 9.881}, "sites": [["Li", "2c", "1/3", "2/3", 0.25], ["Bi", "2b", 0, 0, 0], ["Mg", "2d", "2/3", "1/3", 0.25], ["F", "12i", 0.0052, 0.3584, 0.6383]], "relaxed_in": "r²SCAN", "before_relaxation": {"source": "a calculated one from the Alexandria database", "space_group": "P-31c", "cell": {"a": 5.246, "c": 9.948}, "sites": [["Li", "2c", "1/3", "2/3", 0.25], ["Bi", "2b", 0, 0, 0], ["Mg", "2d", "2/3", "1/3", 0.25], ["F", "12i", 0.0076, 0.3564, 0.6378]]}}, "values": {"formation_energy_eV_per_atom": -3.121, "energy_above_hull_meV_per_atom": 24, "cohesive_energy_eV_per_atom": 4.33, "band_gap_eV": 5.72, "gap_is_direct": false, "least_direct_gap_eV": 5.79, "density_g_per_cm3": 5.19, "volume_Å3_per_atom": 12.6, "magnetic_order": "none", "formation_energy_with_spin_orbit_eV_per_atom": -3.052, "band_gap_with_spin_orbit_eV": 4.6, "least_direct_gap_with_spin_orbit_eV": 4.6, "dimensions_of_bonding": 3, "is_polar": false, "nearest_neighbours_Å": {"Mg–F": 1.98, "Li–F": 2.01, "Bi–F": 2.29}, "neighbours": {"Li": "6 F at 2.01 Å [LiF₆ octahedron, angles 83 to 93°]", "Bi": "6 F at 2.29 Å [BiF₆ octahedron]", "Mg": "6 F at 1.98 Å [MgF₆ octahedron, angles 85 to 92°]", "F": "1 Mg at 1.98 Å, 1 Li at 2.01 Å and 1 Bi at 2.29 Å"}, "shortest_distances_of_other_pairs_Å": {"Li–Mg": 2.97, "Li–Bi": 3.86, "Bi–Mg": 3.86}, "lowest_mixture_of_other_formulas": [{"formula": "LiBiF4", "space_group": "I4_1/a", "share_of_atoms": 0.667, "formation_energy_eV_per_atom": -2.8, "structure_is_from": "the Materials Project"}, {"formula": "MgF2", "space_group": "P4_2/mnm", "share_of_atoms": 0.333, "formation_energy_eV_per_atom": -3.835, "structure_is_from": "the Materials Project"}], "energy_above_that_mixture_meV_per_atom": 24}, "notes_on_the_results": {"notes": ["Through its 6 F, Li shares edges with 3 Mg, and corners with 6 Bi. Through its 6 F, Bi shares corners with 6 Li and 6 Mg. Through its 6 F, Mg shares edges with 3 Li, and corners with 6 Bi.", "No moments survive from a start with parallel spins.", "The band gap is indirect, from a point near k = (0.34, 0.32, 0.35) to Γ. The least direct gap lies at Γ. Here k is in the reciprocal axes of the conventional cell."]}, "run_times": {"relaxation_and_ground_state": ["The learned potential PET-MAD, first guess at the structure, which DFT may not use (18 atoms): 12 s on 4 vCPUs (AMD EPYC).", "r²SCAN single point, 3 runs (18 atoms): from 8 s (32 k-points) to 20 s (196 k-points) on 4 vCPUs (Intel Xeon), summing to 38 s.", "r²SCAN relaxation (18 atoms, 48 k-points, 5 steps): 14 s on 4 vCPUs (Intel Xeon).", "r²SCAN single point with band energies (18 atoms, 48 k-points, bands at 52 k-points): 8 s on 16 vCPUs (Intel Xeon).", "r²SCAN single point with band energies, 2 runs (18 atoms, 48 k-points): 13 s (bands at 33 k-points) and 15 s (bands at 21 k-points) on 4 vCPUs (Intel Xeon).", "r²SCAN+SOC single point with band energies, 2 runs (18 atoms, 32 k-points): 9 s (bands at 8 k-points) and 13 s (with a search for the band edges over many further k-points) on 16 vCPUs (Intel Xeon).", "Together these used 14 vCPU-minutes."]}}